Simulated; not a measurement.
{"formula": "CsCdF3", "space_group": "Pm-3m", "property": "orbital make-up of the electronic states", "method": {"name": "r²SCAN, with Löwdin's projections of the states", "program": "our DFT code", "known_error": "In our tests on 61 crystals, our DFT code and VASP agreed within 0.05 eV on a centre and 1 point on a share nine times in ten, but another choice of orbitals often changes a share by 10 to 60% of itself, and typically moves a centre by 0.1 eV, or by 0.3 for an early metal's d and 0.7 for a metal's p."}, "notes": ["Our DFT code projects the states on free atoms' orbitals, made orthogonal by Löwdin's method, and our own script averages over energy, so counts and shares are approximate.", "A shell's centre is the mean energy of the middle 80% of its filled states, over all its element's atoms, and its marks are the means around their 10% and 90% points. Its count includes its share of the bonds, so a formally empty shell has one too.", "What a shell has below the lowest energy that is counted, as in the 2s bands of N, O and F, is left out, so its count can be short.", "In our tests against measurement (in arXiv:1505.05245 and arXiv:2007.11150), r²SCAN put the d states of Zn and Cd 1.6 to 3.2 eV too high.", "Energies are from the valence-band top, and states are counted down to −12 eV, or −17 for Cs 5p and Cd 4d. A shell may have gaps between its marks, so its centre is a mean and needn't be a level. Weight in a distant band can pull a mark far out, and the centre too.", "The shares of the highest filled and the lowest empty state are means over any states that are degenerate with them. Those within 0.3 eV can differ, since a flatter band nearby can outweigh that state.", "The empty d shell of Cs isn't projected on, so the other atoms' shares take in part of that weight.", "These states are calculated without spin–orbit coupling, which would split Cs 5p.", "The remaining notes are on the crystal's structure and ground state.", "The gap of a halide in r²SCAN is typically 25 to 35% too narrow, by our tests."], "caution": "Some of these results are doubtful; see the notes after them.", "values": {"filled_shells": {"Cs 5p": {"electrons_per_atom": 6.0, "centre_eV": -5.12, "lower_mark_eV": -5.7, "upper_mark_eV": -3.9}, "Cd 4d": {"electrons_per_atom": 9.9, "centre_eV": -5.23, "lower_mark_eV": -6.0, "upper_mark_eV": -3.0}, "F 2p": {"electrons_per_atom": 5.8, "centre_eV": -1.73, "lower_mark_eV": -4.2, "upper_mark_eV": -1.0}}, "shares_within_0.3_eV_of_the_valence_band_top_percent": {"F 2p": 76, "Cd 4d": 24, "the rest": 1}, "shares_within_0.3_eV_of_the_conduction_band_bottom_percent": {"F 2p": 2, "the rest": 98}, "shares_of_the_highest_filled_state_percent": {"F 2p": 75, "Cd 4d": 24}, "shares_of_the_lowest_empty_state_percent": {"the rest": 100}}, "structure": {"cell": {"a": 4.476}, "sites": [["Cs", "1a", 0, 0, 0], ["Cd", "1b", 0.5, 0.5, 0.5], ["F", "3c", 0, 0.5, 0.5]], "relaxed_in": "r²SCAN", "starting_structure": "a calculated one from the Materials Project"}, "ground_state": {"method": "r²SCAN", "program": "our DFT code", "energy_above_hull_meV_per_atom": 0, "magnetic_order": "none"}, "notes_on_the_results": {"notes": ["The highest energy at which Cs 5p holds most of the states is −4.65 eV, and the next band begins 0.10 eV above that.", "The rest of the states lies in shells that aren't named, such as most elements' outer s, or in no orbital, as between the atoms. At the conduction-band bottom it is so large that the named shells are a poor description. Most metals' empty p shells aren't projected on, so their neighbours' counts and shares take in part of that weight."]}, "run_times": {"this_property": ["Our DFT code, r²SCAN single point with density of states (5 atoms, 6×6×6 k-mesh, 13×13×13 k-mesh for the density of states): 5 s on 4 vCPUs (AMD EPYC)."]}}